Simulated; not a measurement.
{"material": "amorphous SiO₂/largely crystalline HfO₂ with an oxide layer of 75% Pm and 25% Ce", "family": "dipole layers between amorphous silica and largely crystalline hafnia", "design": {"dopant": "Ce", "codopant": "Pm", "share": 75}, "added_cations_1e14_per_cm2": {"Ce": 1.81, "Pm": 5.44}, "method": "Learned potentials made this structure. NEP89 quenched the two films, and PET-MAD relaxed them, and then, with every mass set to 25 u, melted the middle of the stack at 5000 K, held it at 3200 K for 4.5 ps, cooled it to 1400 K in 9 ps and then to 100 K, and relaxed it. r²SCAN in our DFT code at 500 eV (PAW, Γ point, dipole correction) then relaxed it for up to 12 steps, towards 0.12 eV/Å. Atoms tagged 0 stayed where the potentials put them, and those tagged 2 moved as one body. The undoped stacks' and crystalline oxides' values were calculated beforehand in our DFT code, with the same PAW files. A threshold shift is the vacuum step of a blank, which is the same stack with a layer of HfO₂, less this stack's. The learned potential is poor for open 4f shells, so it melted La in place of Pm, and only the DFT relaxation tells the two apart. There Pm is trivalent, with its 4f electrons held in the core, so their levels are left out of the gap.", "check_against_measurements": "This method missed its check: for six elements, differences between mean shifts were 0.32 V off, where 0.25 was allowed and predicting no change gives 0.44. That supports a large change's direction, and not its size. The other quantities are unchecked. No measured shift was compared for Ce. No measured shift was compared for Pm.", "limits": "There is no silicon channel, gate metal or fixed charge, and the layer was put at the interface by hand. The potentials have no explicit long-range electrostatics. PET-MAD's energies favour large dipoles more than r²SCAN's do, so it probably exaggerates differences between layers. The slab's free faces can set its gap. The melt's height is fixed by an assumed volume for each oxide, which the added thickness mostly repeats.", "note": "This is one small glass. Its step scatters from glass to glass by 0.6 to 1.2 V, depending on the layer, so only the mean of many is a prediction. A state's shares are as our DFT code divides it among the atoms, and another division would give other shares.", "caution": "Some of these results are doubtful; see the notes after them.", "zero_of_the_shifts": "The blank only adds HfO₂ to HfO₂, which should shift nothing, yet its vacuum step lies 0.26 ± 0.05 V from that of the stack with no layer, for an unknown cause. So the zero of these shifts is unsure by about that much, and those from the blank were mostly more negative than the measured ones.", "threshold_shift_of_all_cells_V": {"mean": -0.546, "standard_error": 0.064, "cells": 127, "mean_from_the_stack_with_no_layer": -0.279}, "r2SCAN": {"vacuum_step_hafnia_less_silica_eV": -1.309, "slab_gap_eV": 1.937, "highest_filled_state_shares": {"O": 0.95, "Si": 0.0, "Hf": 0.04, "Pm": 0.01, "Ce": 0.01}, "lowest_empty_state_shares": {"O": 0.04, "Si": 0.0, "Hf": 0.0, "Pm": 0.0, "Ce": 0.95}, "threshold_shift_V": 0.535, "largest_force_left_eV_per_angstrom": 0.095, "dopants": {"Ce": {"effective_coordination_number": 4.12, "oxygen_bond_angstrom": 2.216, "share_of_its_oxygens_on_Si": 0.27, "share_of_its_oxygens_on_Hf": 0.64}, "Pm": {"effective_coordination_number": 5.2, "oxygen_bond_angstrom": 2.359, "share_of_its_oxygens_on_Si": 0.35, "share_of_its_oxygens_on_Hf": 0.52}}, "Si_O_Si_bridges": 43, "oxygens_on_one_Si": 10, "O_O_bonds": 0}, "structure_from_the_learned_potentials": {"cell_angstrom": [10.5, 10.5, 30.0], "elements": "O O O O O O Si O O O O Si O Si O O O O O O Si Si O O O Si O O Si Si O O Si O O O Si Si O O O Si O Si O Si O O O O O Si Si Si O O Si Si O Si O Si O Si O O O Si O O O Si O O O Hf O O O Hf Hf Hf O O O Hf Hf O O O O O O O O O O O Hf O O Hf O Hf O Hf O O Hf Hf O O Hf O O Hf Hf Hf O O O O O Hf Hf Hf O O O O O O Hf O O O Hf Hf O O Hf Hf O O Pm O O Pm O Pm Ce O Ce Pm O Pm O O O O O O O O Pm", "tags": "100011010110110101000100011010111101001101001011100110001101101100100010121122221211212212122221111112212112212121122112222121111212211211122212111111111111111111111", "positions_angstrom": [[1.284, 5.154, 12.523], [0.661, 9.747, 8.443], [6.392, 0.08, 6.178], [7.056, 6.276, 8.068], [8.952, 0.809, 11.829], [6.586, 4.45, 9.963], [3.548, 4.322, 8.69], [9.742, 9.068, 12.598], [1.014, 5.761, 5.82], [2.802, 8.137, 9.316], [4.783, 4.028, 15.016], [2.032, 4.522, 6.119], [2.366, 4.93, 15.694], [6.28, 9.022, 10.179], [0.21, 8.219, 6.325], [8.677, 2.166, 9.74], [8.786, 9.761, 7.168], [3.675, 5.6, 9.645], [6.623, 9.384, 8.592], [3.448, 2.837, 9.337], [7.683, 5.137, 8.999], [3.779, 7.125, 10.151], [4.848, 4.446, 7.721], [6.923, 8.059, 6.243], [3.56, 4.6, 5.467], [10.392, 5.901, 9.736], [4.94, 4.094, 12.135], [0.083, 6.417, 8.232], [1.934, 9.529, 9.469], [8.781, 2.547, 8.192], [7.775, 8.964, 10.858], [9.78, 3.316, 11.964], [0.84, 9.341, 12.486], [1.39, 10.492, 13.43], [0.452, 0.403, 6.065], [7.08, 5.458, 12.418], [10.4, 6.648, 6.622], [6.131, 1.59, 6.746], [0.607, 4.47, 10.068], [1.368, 7.88, 13.089], [1.228, 3.154, 5.67], [0.776, 3.856, 11.586], [7.602, 1.926, 7.305], [0.953, 1.858, 6.631], [0.625, 6.934, 10.757], [5.069, 4.354, 6.114], [8.8, 5.812, 9.994], [5.313, 7.685, 10.162], [7.228, 2.797, 11.876], [2.431, 1.623, 7.241], [10.278, 2.245, 7.685], [8.42, 9.81, 12.097], [8.674, 2.31, 11.349], [3.51, 1.493, 8.433], [5.62, 2.829, 5.794], [5.017, 1.381, 7.899], [5.689, 9.87, 13.044], [6.457, 4.224, 11.59], [8.871, 6.285, 6.135], [3.845, 4.525, 16.212], [1.348, 9.605, 10.966], [7.275, 6.494, 6.476], [0.453, 5.395, 17.282], [1.609, 6.671, 12.038], [2.263, 4.556, 7.731], [8.531, 4.134, 8.061], [5.52, 9.95, 11.352], [10.399, 9.663, 6.998], [6.222, 5.468, 5.722], [3.064, 0.186, 9.242], [3.199, 6.927, 11.674], [7.186, 9.444, 7.057], [7.334, 9.998, 13.298], [4.032, 10.173, 24.52], [0.532, 0.588, 16.725], [9.179, 8.031, 20.346], [9.269, 2.526, 22.519], [7.528, 7.733, 24.475], [7.534, 10.176, 24.523], [5.78, 3.774, 24.103], [5.596, 2.605, 20.368], [7.531, 1.115, 22.998], [10.086, 3.052, 15.907], [5.616, 1.345, 18.794], [4.03, 2.48, 24.47], [4.012, 10.342, 19.092], [4.035, 6.36, 22.997], [9.282, 10.496, 22.709], [0.563, 6.497, 20.886], [4.029, 4.923, 24.528], [2.645, 8.836, 18.552], [2.275, 2.52, 22.518], [0.535, 4.92, 24.533], [9.276, 7.774, 22.517], [5.784, 10.497, 22.706], [4.032, 1.212, 20.824], [7.485, 1.584, 20.728], [5.858, 6.703, 18.769], [2.229, 2.293, 20.367], [7.542, 6.745, 20.946], [9.011, 4.243, 19.608], [5.784, 9.025, 24.095], [5.777, 2.523, 22.515], [4.36, 5.293, 19.121], [7.53, 4.925, 24.532], [9.33, 2.429, 20.224], [4.029, 9.014, 20.652], [0.525, 2.478, 24.473], [9.278, 3.775, 24.107], [5.915, 7.92, 20.412], [5.783, 5.244, 22.713], [6.755, 6.462, 15.878], [7.531, 6.363, 23.003], [4.139, 6.478, 20.804], [2.217, 0.919, 18.873], [2.285, 9.022, 24.096], [0.535, 6.357, 23.0], [0.688, 9.747, 18.272], [9.195, 9.435, 18.64], [2.291, 7.769, 22.511], [7.524, 2.482, 24.476], [4.038, 7.731, 24.468], [9.283, 5.248, 22.72], [2.359, 7.803, 20.367], [4.031, 1.111, 22.995], [0.182, 5.361, 19.226], [9.21, 6.734, 18.84], [0.641, 8.936, 20.222], [0.461, 1.407, 20.917], [0.54, 7.728, 24.467], [5.78, 9.259, 18.791], [2.283, 5.242, 22.71], [9.282, 9.026, 24.1], [0.832, 8.352, 16.831], [7.08, 0.021, 16.836], [0.533, 10.169, 24.526], [2.035, 6.722, 16.878], [7.483, 0.072, 18.892], [3.778, 3.695, 20.303], [2.28, 10.494, 22.707], [0.53, 1.11, 23.0], [2.281, 3.774, 24.103], [2.318, 6.224, 18.917], [5.784, 7.772, 22.511], [5.525, 6.117, 13.78], [3.787, 3.46, 17.464], [4.206, 10.447, 16.947], [8.844, 1.209, 15.878], [6.072, 4.137, 19.207], [3.564, 2.493, 13.142], [5.327, 1.742, 16.409], [4.934, 0.604, 13.792], [1.347, 2.89, 16.77], [7.618, 5.22, 17.661], [1.836, 2.708, 11.767], [2.369, 9.944, 15.381], [0.97, 3.43, 19.299], [3.304, 7.842, 15.749], [7.54, 9.27, 20.543], [4.218, 5.868, 17.084], [7.048, 2.795, 16.4], [2.76, 1.948, 15.389], [8.9, 1.555, 18.505], [5.293, 8.469, 13.734], [5.514, 8.216, 16.615]]}, "structure_after_r2SCAN": {"cell_angstrom": [10.5, 10.5, 30.0], "elements": "O O O O O O Si O O O O Si O Si O O O O O O Si Si O O O Si O O Si Si O O Si O O O Si Si O O O Si O Si O Si O O O O O Si Si Si O O Si Si O Si O Si O Si O O O Si O O O Si O O O Hf O O O Hf Hf Hf O O O Hf Hf O O O O O O O O O O O Hf O O Hf O Hf O Hf O O Hf Hf O O Hf O O Hf Hf Hf O O O O O Hf Hf Hf O O O O O O Hf O O O Hf Hf O O Hf Hf O O Pm O O Pm O Pm Ce O Ce Pm O Pm O O O O O O O O Pm", "tags": "100011010110110101000100011010111101001101001011100110001101101100100010121122221211212212122221111112212112212121122112222121111212211211122212111111111111111111111", "positions_angstrom": [[1.252, 5.142, 12.467], [0.661, 9.747, 8.443], [6.392, 0.08, 6.178], [7.056, 6.276, 8.068], [8.948, 0.749, 11.802], [6.592, 4.381, 9.909], [3.548, 4.322, 8.69], [9.651, 8.967, 12.54], [1.014, 5.761, 5.82], [2.794, 8.13, 9.289], [4.399, 3.966, 14.669], [2.032, 4.522, 6.119], [1.931, 4.761, 15.286], [6.237, 8.99, 10.154], [0.21, 8.219, 6.325], [8.69, 2.12, 9.723], [8.786, 9.761, 7.168], [3.651, 5.588, 9.653], [6.623, 9.384, 8.592], [3.448, 2.837, 9.337], [7.683, 5.137, 8.999], [3.75, 7.116, 10.133], [4.848, 4.446, 7.721], [6.923, 8.059, 6.243], [3.56, 4.6, 5.467], [10.368, 5.893, 9.723], [4.894, 3.952, 11.998], [0.083, 6.417, 8.232], [1.935, 9.522, 9.441], [8.781, 2.547, 8.192], [7.708, 8.92, 10.856], [9.766, 3.283, 11.931], [0.735, 9.306, 12.391], [1.226, 10.506, 13.293], [0.452, 0.403, 6.065], [7.01, 5.363, 12.355], [10.4, 6.648, 6.622], [6.131, 1.59, 6.746], [0.565, 4.455, 10.027], [1.302, 7.881, 13.033], [1.228, 3.154, 5.67], [0.749, 3.84, 11.538], [7.602, 1.926, 7.305], [0.953, 1.858, 6.631], [0.625, 6.931, 10.716], [5.069, 4.354, 6.114], [8.778, 5.83, 9.997], [5.291, 7.647, 10.121], [7.215, 2.711, 11.833], [2.431, 1.623, 7.241], [10.278, 2.245, 7.685], [8.361, 9.775, 12.074], [8.678, 2.258, 11.328], [3.51, 1.493, 8.433], [5.62, 2.829, 5.794], [5.017, 1.381, 7.899], [5.622, 9.799, 13.018], [6.426, 4.119, 11.524], [8.871, 6.285, 6.135], [3.404, 4.397, 15.841], [1.301, 9.574, 10.907], [7.275, 6.494, 6.476], [0.011, 5.111, 16.839], [1.578, 6.66, 12.008], [2.263, 4.556, 7.731], [8.531, 4.134, 8.061], [5.454, 9.887, 11.336], [10.399, 9.663, 6.998], [6.222, 5.468, 5.722], [3.064, 0.186, 9.242], [3.183, 6.921, 11.669], [7.186, 9.444, 7.057], [7.273, 10.017, 13.281], [3.516, 9.812, 24.109], [0.054, 0.381, 16.398], [8.683, 7.678, 19.949], [8.753, 2.165, 22.107], [7.013, 7.372, 24.063], [7.018, 9.814, 24.112], [5.264, 3.413, 23.691], [5.079, 2.289, 19.984], [7.015, 0.754, 22.586], [9.617, 2.76, 15.347], [5.108, 1.01, 18.441], [3.514, 2.119, 24.058], [3.514, 9.997, 18.741], [3.519, 5.999, 22.586], [8.766, 10.135, 22.298], [0.04, 6.137, 20.468], [3.513, 4.562, 24.117], [2.136, 8.488, 18.153], [1.759, 2.159, 22.106], [0.019, 4.558, 24.121], [8.761, 7.413, 22.106], [5.268, 10.136, 22.294], [3.519, 0.878, 20.431], [6.984, 1.232, 20.314], [5.383, 6.356, 18.396], [1.715, 1.966, 19.947], [7.043, 6.374, 20.533], [8.534, 3.899, 19.138], [5.268, 8.664, 23.684], [5.262, 2.162, 22.103], [3.851, 4.958, 18.702], [7.014, 4.563, 24.121], [8.81, 2.103, 19.805], [3.514, 8.663, 20.277], [0.009, 2.116, 24.062], [8.763, 3.413, 23.696], [5.409, 7.563, 20.023], [5.267, 4.883, 22.302], [6.294, 6.219, 15.616], [7.016, 6.002, 22.591], [3.623, 6.121, 20.406], [1.722, 0.544, 18.52], [1.769, 8.661, 23.684], [0.02, 5.996, 22.589], [0.171, 9.495, 17.937], [8.697, 9.12, 18.295], [1.775, 7.408, 22.099], [7.008, 2.12, 24.064], [3.523, 7.369, 24.057], [8.767, 4.886, 22.309], [1.85, 7.45, 19.968], [3.515, 0.75, 22.584], [-0.291, 5.03, 18.771], [8.716, 6.408, 18.411], [0.142, 8.593, 19.846], [-0.061, 1.084, 20.493], [0.024, 7.367, 24.056], [5.271, 8.914, 18.413], [1.767, 4.881, 22.299], [8.766, 8.665, 23.689], [0.34, 8.171, 16.432], [6.566, -0.299, 16.492], [0.017, 9.808, 24.115], [1.581, 6.568, 16.495], [6.965, -0.278, 18.538], [3.273, 3.351, 19.886], [1.764, 10.133, 22.295], [0.015, 0.748, 22.588], [1.765, 3.412, 23.692], [1.807, 5.907, 18.517], [5.268, 7.411, 22.099], [5.355, 5.968, 13.567], [3.357, 3.357, 17.117], [3.737, 10.181, 16.608], [8.359, 0.925, 15.667], [5.584, 3.809, 18.83], [3.51, 2.392, 12.983], [4.879, 1.48, 16.119], [4.844, 0.554, 13.701], [0.842, 2.778, 16.227], [7.072, 5.028, 17.424], [1.814, 2.694, 11.678], [1.894, 9.795, 15.251], [0.503, 3.106, 18.828], [2.862, 7.713, 15.425], [7.026, 8.906, 20.166], [3.718, 5.748, 16.714], [6.627, 2.497, 16.08], [2.52, 1.809, 15.102], [8.404, 1.2, 18.094], [5.255, 8.388, 13.709], [5.027, 8.008, 16.237]]}, "notes_on_the_results": {"known_limit": "Where our DFT code holds a lanthanide's 4f shell in the core, it uses pslibrary's PAW files with an added f projector. That projector was set by agreement with VASP, so a repeat in VASP isn't wholly independent. "}, "run_times": ["melt and quench of 2 cells with the learned potential PET-MAD, 64 runs (165 atoms): 2,588 to 6,067 s each on 4 vCPUs (AMD EPYC, Intel Xeon).", "r²SCAN relaxation in our DFT code, 128 runs (165 atoms): 529 to 2,604 s each on 16 vCPUs (AMD EPYC, Intel Xeon).", "HSE06 single point in our DFT code, 4 runs (165 atoms): 817 to 1,322 s each on 16 vCPUs (AMD EPYC, Intel Xeon)."]}